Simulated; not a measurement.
{"step": "Si(CH3)3(OC(CH3)(CHC(CH3)(O)))* → Si(CH3)2(OC(CH3)(CHC(CH3)(O)))* + CH3*", "face": "Co(0001)", "about": "Part of a network of reactions for the thermal atomic layer deposition of Co on itself. The slab was cut from the crystal at rev-vdW-DF2's lattice (a = 2.478, c = 4.003 Å), and is 6.0 Å thick, with its lowest 50% of atoms held. It's a magnet in rev-vdW-DF2, with up to 1.7 μB on an atom, and the learned potentials that proposed its structures take no spin. In rev-vdW-DF2's tests of this slab with Cl, CO and an adatom, a finer k-mesh than the energies' moved an energy of adsorption by up to 0.02 eV (1.2%), a wider cell (where the site was the same) by 0.01 eV (0.7%), and more held layers by 0.02 eV (0.9%), where the percentages are of those energies' mean size. r²SCAN+rVV10 makes the clean slab a stronger magnet than rev-vdW-DF2 does (1.80 μB an atom against 1.67), and can stand apart on it: counted from CH₄ and H₂, it puts a C atom 0.67 eV higher, against at most 0.13 on the pure metals without spin.", "method": "Plane-wave PAW DFT in our DFT code. rev-vdW-DF2 made the structures and vibrations, from starts that learned potentials proposed, and r²SCAN+rVV10, optB88-vdW and RPBE are single points on those structures. optB88-vdW is close kin to rev-vdW-DF2, so their agreement shows little, and RPBE has no dispersion, so it binds large fragments too weakly. A star marks what is adsorbed. Each fragment is alone in its cell on a clean face, where a film that grows is crowded and rough. Energies are electronic, with no zero-point energy unless they say so. The slab is Co100, with its lowest 50 atoms held, in a cell of 1.33 nm² by 25 Å, with a dipole correction. Its k-mesh is 2×2 shifted for structures and 2×2 shifted for energies, which are extrapolated from a Gaussian smearing of 0.2 eV. Each energy had a search for lower electronic states. rev-vdW-DF2's also tested for a magnet, and the other methods have spin only where it found one. Wavenumbers are with the slab held still, so by the reduced mass the stretch of a bond to one of its atoms is too low, by up to about half where that atom is much the lighter. Reactants and products are each at their lowest found, and apart, from runs that aren't among those timed here. For a metal complex that any cycle doses, a whole silane, H2, O2, O3 and N2O, that is only among the forms in which it lands from the gas. Free molecules and solids were relaxed in rev-vdW-DF2 too, in cells and meshes of their own, and each method has one cutoff for them and the slab. Atoms count as bonded within 1.22 times the sum of their covalent radii plus 0.1 Å, and hollows of different stacking aren't told apart.", "search": "The learned potential PET-MAD began 18 scans and 40 guesses with the bonds half made, and refined the lowest, which it also tried at 24 other places. Another learned potential climbed from 32 copies of the lowest tops. DFT tried 2 of the lowest paths, and a lower one may exist. Moves between sites and conformers are taken to be faster than the step. One calculator jumped between all these structures, which is the likely cause of any warning on its trajectory's energy.", "known_errors": ["Against 15 barriers of small molecules on Ru, Rh, Ir and NiAl, derived from measurements (three are those of functionals that match molecular beams, one of them RPBE), the mean absolute error was 0.41 eV (46% of the mean size) in rev-vdW-DF2, 0.50 (55%) in r²SCAN+rVV10, 0.35 (39%) in optB88-vdW and 0.16 (18%) in RPBE. On average rev-vdW-DF2 put the 7 from the gas 0.56 eV (77%) too low, the 5 splittings on the surface 0.29 eV (31%) too low and the 3 recombinations 0.28 eV (22%) too high. In rev-vdW-DF2, 29 differences between them of over 0.2 eV (0.87 on average) were 58% off, and 86% had the right sign. So rev-vdW-DF2 missed our pass mark (0.2 eV and 25%, with differences under 50% off and 85% right in sign). RPBE met it. Trends between faces are barely tested. No measured case had a halogen, a precursor or a large ligand, or was on Mo or a silicide.", "A random 162 steps were searched again on PET-MAD alone, about three times as hard and from another seed. In rev-vdW-DF2 its top was over 0.1 eV lower (about 14% of a typical barrier) in 24, and that much higher in 11. Only 10 of the lower ones were converged saddles that lead to the products, and those were at most 0.5 eV lower.", "As a test of the program alone, VASP made r²SCAN+rVV10 single points on the same structures for 1099 steps of smaller fragments without spin. Its barriers differed from our DFT code's by a mean 0.004 eV (0.6% of their mean size), and by at most 0.03."], "outcome": "The top is a saddle that was converged on DFT's forces, with a negative curvature along its mode. DFT relaxations from its two sides gave the structures before and after it. Those could stop at 0.05 eV/Å, so either may be a shelf and no true minimum. It's the highest point of a path of several stages, not all of which DFT followed. ", "top_above_the_reactants_eV": {"rev-vdW-DF2": 1.19, "r²SCAN+rVV10": 1.26, "optB88-vdW": 1.31, "RPBE": 1.61, "range": "0.42 eV, 31% of their mean size (0.12 eV without RPBE)"}, "top_above_the_free_molecule_eV": {"rev-vdW-DF2": -0.74, "r²SCAN+rVV10": -1.03, "optB88-vdW": -0.68, "RPBE": 2.36, "range": "3.39 eV, 282% of their mean size (0.35 eV without RPBE)", "signs": "differ, but only by RPBE's"}, "reaction_energy_eV": {"rev-vdW-DF2": -0.2, "r²SCAN+rVV10": -0.25, "optB88-vdW": -0.04, "RPBE": 0.16, "range": "0.41 eV, 252% of their mean size (0.21 eV without RPBE)", "signs": "differ, but only by RPBE's"}, "rates": {"about": "By transition-state theory, at kT/h over the highest in free energy of the top and the two sides, with no tunnelling, diffusion or count of equivalent paths. Where two fragments meet, a constant is per site, and is to be multiplied by both coverages. The adsorbate's atoms vibrate harmonically on a rigid slab, with imaginary modes and those under 50 cm⁻¹ raised to that, which understates the entropy of what is loosely bound.", "°C": [200, 300, 400], "forward": {"rev-vdW-DF2_zero_point_change_to_the_top_eV": -0.06, "rev-vdW-DF2_prefactor_over_the_top_at_300_°C_per_s": "7.7e+11", "log10_rate_constant_per_s": {"rev-vdW-DF2": [-0.2, 1.9, 3.4], "r²SCAN+rVV10": [-0.9, 1.3, 2.9], "optB88-vdW": [-1.4, 0.9, 2.6], "RPBE": [-4.7, -1.8, 0.2], "range": [4.5, 3.7, 3.2], "range_without_RPBE": [1.2, 1.0, 0.8]}}, "backward": {"rev-vdW-DF2_zero_point_change_to_the_top_eV": 0.02, "rev-vdW-DF2_prefactor_over_the_top_at_300_°C_per_s": "2.8e+12", "log10_rate_constant_per_s": {"rev-vdW-DF2": [-2.6, 0.0, 1.9], "r²SCAN+rVV10": [-3.8, -1.0, 1.0], "optB88-vdW": [-2.1, 0.4, 2.2], "RPBE": [-3.3, -0.5, 1.4], "range": [1.7, 1.4, 1.2], "range_without_RPBE": [1.7, 1.4, 1.2]}}, "from_the_gas": {"about": "Of an ideal gas that is trapped at every collision, and then either leaves or takes this step, on 15 sites a nm².", "collisions_per_site_and_s_at_10_Pa": [6200.0, 5600.0, 5200.0], "log10_chance_per_collision": {"rev-vdW-DF2": [-0.7, -2.0, -3.0], "r²SCAN+rVV10": [0.0, -0.1, -0.9], "optB88-vdW": [-1.3, -2.6, -3.5], "RPBE": [-33.6, -29.3, -26.2], "range": [33.6, 29.2, 25.3], "range_without_RPBE": [1.3, 2.5, 2.6]}}}, "in_rev-vdW-DF2": {"apart": {"Si(CH3)3(OC(CH3)(CHC(CH3)(O)))*": "C to 1 Co (×2); O to 2 Co; C to 2 Co; O to 1 Co", "CH3*": "C to 3 Co", "Si(CH3)2(OC(CH3)(CHC(CH3)(O)))*": "C to 1 Co (×2); O to 3 Co; Si to 2 Co"}, "along_the_path": {"before": {"eV_against_the_top_on_the_structures_mesh": -1.17, "parting_Si15–C16_Å": 1.86, "bonded": "C to 1 Co (×2); O to 2 Co; C to 2 Co; O to 1 Co"}, "top": {"eV_against_the_top_on_the_structures_mesh": 0.0, "parting_Si15–C16_Å": 2.05, "bonded": "C to 1 Co (×3); O to 2 Co; C to 2 Co; O to 1 Co; Si to 1 Co"}, "after": {"eV_against_the_top_on_the_structures_mesh": -0.48, "parting_Si15–C16_Å": 2.71, "bonded": "C to 1 Co (×3); O to 2 Co; O to 1 Co; Si to 2 Co; C to 2 Co; H to 1 Co"}}, "at_the_top": {"bonds_to_the_slab_Å": {"C5–Co(s)": [2.03], "O6–Co(s)": [2.01, 2.04], "C7–Co(s)": [2.2, 2.35], "C9–Co(s)": [1.99], "O14–Co(s)": [2.02], "Si15–Co(s)": [2.5], "C16–Co(s)": [2.26]}, "own_bonds_Å": {"C1–C5": 1.51, "C5–O6": 1.37, "C5–C7": 1.46, "C7–C9": 1.46, "C9–C10": 1.51, "C9–O14": 1.41, "O14–Si15": 1.76, "Si15–C16": 2.05, "Si15–C20": 1.89, "Si15–C24": 1.89}, "bader_charge_e": -0.84, "bader_charges_e": {"C1": 0.03, "C5": 0.46, "O6": -1.07, "C7": -0.15, "C9": 0.37, "C10": 0.03, "O14": -1.31, "Si15": 2.56, "C16": -0.63, "C20": -0.68, "C24": -0.71}, "work_function_eV": {"clean": 5.22, "with_it": 4.09}, "d_band_centre_of_the_bonded_atoms_when_clean_eV": -1.39, "moment_of_the_cell_μB": {"clean": 165.6, "with_it": 163.63}, "largest_move_of_a_slab_atom_Å": 0.27, "wavenumbers_cm-1": "168i 66 71 85 99 102 130 157 169 178 183 196 209 220 236 240 252 260 278 310 322 357 360 382 400 429 471 501 543 558 619 634 668 686 754 773 777 805 814 830 886 936 986 999 1007 1053 1146 1166 1185 1234 1241 1244 1335 1344 1351 1378 1389 1393 1401 1403 1409 1412 1421 1422 1427 2583 2868 2890 2903 2912 2943 2948 2972 2973 3006 3009 3014 3015 3015 3022 3038", "structure_Å": "C1 0.00 0.00 2.96; H2 -0.92 -0.60 3.05; H3 0.24 0.42 3.95; H4 0.83 -0.66 2.66; C5 -0.17 1.13 1.97; O6 0.99 1.76 1.62; C7 -1.41 1.88 1.99; H8 -2.23 1.30 2.45; C9 -1.72 3.30 2.00; C10 -2.88 3.75 2.86; H11 -2.55 3.83 3.92; H12 -3.24 4.75 2.55; H13 -3.72 3.04 2.80; O14 -0.76 4.33 1.96; Si15 0.82 4.84 2.55; C16 2.84 4.89 2.27; H17 2.82 5.44 3.23; H18 3.28 3.90 2.46; H19 3.58 5.55 1.73; C20 0.96 3.67 4.03; H21 1.55 4.14 4.84; H22 -0.04 3.45 4.44; H23 1.44 2.72 3.77; C24 0.42 6.57 3.19; H25 -0.67 6.74 3.19; H26 0.78 6.67 4.23; H27 0.89 7.37 2.60; Co(s) -0.77 0.66 0.09; Co(s) 1.80 0.69 0.08; Co(s) 0.61 2.85 -0.04; Co(s) -2.02 2.81 0.09; Co(s) -0.71 4.95 0.04; Co(s) 1.81 4.98 0.27"}}, "notes": ["Si(CH3)3(OC(CH3)(CHC(CH3)(O)))* is taken as it lands from the gas, with no full bond from its Si to the slab. A form with one may be much lower, and may be the one in which it lands on another face.", "Whatever has over nine atoms other than H is in a wider cell than the rest. Each energy is taken against its own cell's clean slab.", "In RPBE the reactant lies above the free molecule at this structure, so that method's rates here mean little."], "doubts": ["Some of these results are doubtful; see the notes after them."], "notes_on_the_results": {"doubts": ["Si(CH3)2(OC(CH3)(CHC(CH3)(O)))* changes the cell's moment by -1.7 μB in rev-vdW-DF2, but by +0.3 in r²SCAN+rVV10, so their magnetic states may differ."]}, "run_times": ["a search for a fragment's poses with the learned potential PET-MAD (127 atoms): 2,204 s on 16 vCPUs (AMD EPYC).", "a search for a step's saddles with the learned potential PET-MAD (127 atoms): 2,774 s on 16 vCPUs (Intel Xeon).", "rev-vdW-DF2 search for a saddle and its ends in our DFT code, with the learned potential PET-MAD choosing the steps, 2 runs (127 atoms): 3,424 to 4,741 s each on 16 vCPUs (Intel Xeon).", "rev-vdW-DF2 relaxation of a slab in our DFT code (100 atoms): 225 s on 16 vCPUs (AMD EPYC).", "rev-vdW-DF2 single point on a slab in our DFT code, with a search for lower electronic states, 3 runs (100 to 127 atoms): 485 to 685 s each on 16 vCPUs (AMD EPYC, Intel Xeon).", "r²SCAN+rVV10 single point on a slab in our DFT code, with a search for lower electronic states, 2 runs (100 to 127 atoms): 836 to 1,035 s each on 16 vCPUs (AMD EPYC, Intel Xeon).", "optB88-vdW single point on a slab in our DFT code, with a search for lower electronic states, 2 runs (100 to 127 atoms): 289 to 1,635 s each on 16 vCPUs (AMD EPYC, Intel Xeon).", "RPBE single point on a slab in our DFT code, with a search for lower electronic states, 2 runs (100 to 127 atoms): 297 to 395 s each on 16 vCPUs (AMD EPYC).", "searches for saddles and their ends with a learned potential, and not DFT (127 atoms): 37 s on one shared H100.", "rev-vdW-DF2 force constants of an adsorbate by finite differences in our DFT code, 5 runs (127 atoms): 1,775 to 11,390 s each on 16 vCPUs (AMD EPYC, Intel Xeon)."]}